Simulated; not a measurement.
{"defect": "Al in place of Ga", "passivant": "H", "place": "7.0 Å into the β-Ga₂O₃ from interface 1, β-Ga₂O₃(-201) under amorphous Al₂O₃", "stack": "amorphous Al₂O₃ on β-Ga₂O₃(-201)", "series": ["H beside Al on the Ga site of β-Ga₂O₃ in a stack of amorphous Al₂O₃ on β-Ga₂O₃(-201), by its depth at interface 1, β-Ga₂O₃(-201) under amorphous Al₂O₃"], "model": "The clean cell has 270 atoms and is 10.6 × 10.6 Å in the plane. It repeats 14 Å of β-Ga₂O₃ and 11 Å of amorphous Al₂O₃, with no vacuum. The periodic stack has 14 Å of β-Ga₂O₃(-201), at its own lattice, and 11 Å of amorphous Al₂O₃, with two abrupt interfaces and no hydrogen. The glass was melted and quenched between the crystal's faces, with springs to keep the crystal whole, on the learned potential NEP89, and then annealed on the learned potential PET-MAD, while a restraint kept the layers from polarising along the normal. This one was chosen from 8 that r²SCAN relaxed, by their energies, gaps, built-in fields and odd coordinations. r²SCAN aged it by keeping whichever of 350 local disturbances lowered it, and relaxed its atoms and its period. It keeps a mean in-plane tension of 4 GPa, the interfaces' own included. It is one model of many possible local structures. The Al₂O₃ has partly ordered, following the crystal, with its O in five planes, so it is no true glass, though its band edges are taken as the glass's.", "method": "Plane-wave PAW DFT in our DFT code, with waves that fade out about a cutoff of 510 eV and end at 561, the one k-point (¼, ¼, ¼) and 0.01 eV of Gaussian smearing. The meta-GGA r²SCAN and the screened hybrid HSE06 each relaxed all the atoms, at a fixed lattice. The learned potential PET-MAD, which knows no charge, relaxed 46 starts of the bare defect and 78 with the passivant, and proposed their forms. Rough neutral single points, and then the relaxed states' orbitals, suggested which charges could be stable with the Fermi level between about 0.0 and 4.4 eV on HSE06's scale below. No charge past ±4 was tried, nor past ±2 in a cell that differs from the clean one only by an O atom or an added H. r²SCAN relaxed the likeliest forms, and any that were built by rule, with the charge 0 or −1 when bare and +1 or 0 with the passivant. In each charge that the bare defect or the passivated one held, it also relaxed any new form among the lowest two that another learned potential found from those forms and 32 or more distortions. For the bare and the passivated defect that search had two rounds, whose starts and forms are counted together, repeats included. The second had more and other distortions, and handed up to twice as many forms to r²SCAN. HSE06 relaxed the lowest of them, and further starts. Each charge's lowest state was then solved again with a free spin and a search for lower electronic states. A charge counts only if it stays at the defect, and its periodic images are removed by this study's own solution of Komsa and Pasquarello's model for layered dielectrics. The single points are only of the charges that HSE06 holds. So small a cell can't show a shallow level. A layer's band edges are calculated apart, in the same functional on a k-mesh, and lined up by the potential at its inner atoms. They are the bulk material's, and lack a thin layer's confinement, though a monolayer's are those of the lone sheet. A crystal's have r²SCAN's shift from spin–orbit coupling, which nothing else has, and a glass's lie in the tails of its bands. No energy has vibrations or temperature.", "known_errors": "Against 10 measured activation energies of H₂'s reaction with dangling bonds and of the H's loss, with zero-point terms, HSE06 was 0.35 eV off on average (16% of their size). That missed our marks, but beat predicting no change between like cases. The others' mean misses were: HISS 0.36 eV (17%), r²SCAN 0.39 eV (18%). At the Si and Ge of a channel, its barriers counted from H₂ in the gas were on average 0.33 eV too low (21%), and its energies to free an H atom 0.48 eV too high (18%). Some of the measured barriers count from H₂ dissolved in the oxide, which could move that first error by 0.1 eV (6%) either way. Those are all in Si, SiGe, SiC or SiO₂, and no other material's, passivant's or step's energy was checked. r²SCAN's anharmonic X–H stretches were on average 2.6% from 12 measured ones, some of them on free surfaces. That failed our check, as it did no better between like cases than predicting no change. Against 10 measured levels of dangling bonds at Si and SiC under SiO₂, HSE06 was 0.58 eV off on average (28% of the gap). That failed our check, as it did no better between like cases than predicting no change. On Si its +1/0 levels were on average 0.31 eV too low (28%), and its 0/−1 levels 0.13 eV too high (12%). On SiC those of a C adatom over a second-layer C, which may not be the measured centre, were 2.01 eV too high (62%). Against 46 measured levels of main-group defects in bulk crystals, placed in the middle of such stacks' channels, HSE06 gave a value for 43, and was 0.13 eV off on average (7% of the gap). That missed our marks, but beat predicting no change between like cases. Against 24 measured levels of transition metals placed likewise, HSE06 was 0.18 eV off on average (13% of the gap). That passed our check. Against 9 measured levels in insulators, which are less surely assigned, HSE06 gave a value for 7, and was 0.54 eV off on average (8% of the insulator's calculated gap), mostly too low. That missed our marks, but beat predicting no change between like cases. Against 36 measured valence offsets at insulators, HSE06 was 0.73 eV off on average (36% of their size), mostly too low. That missed our marks, but beat predicting no change between like cases. HSE06's isotropic hyperfine couplings were a median of 22% from 9 measured ones. That missed our marks, but beat predicting no change between like cases. This stack's HSE06 barrier for holes from β-Ga₂O₃ into amorphous Al₂O₃, as a mean over its interfaces, is 0.77 eV (14% of the latter layer's calculated gap) under the median of 3 laboratories' measurements, which span 0.8 eV. A 4×4 k-mesh moved r²SCAN's formation energies of seven defects by up to 0.03 eV (about 1%) in a stack on Si that is 12 Å wide, and a Si vacancy's by 0.18 eV (about 5%) in one of 11 Å. The search for forms had one round unless the method says two, and it can miss a lower one, above all in a glass. After one round, a harder search put some charge over 0.1 eV lower in r²SCAN in 18 of 70 random defects, by 0.55 eV on average (19% of those formation energies) and up to 1.3. After two, a third round did so in 8 of 50 others, by 0.47 eV on average (23% of those formation energies) and up to 1.0. A state with fewer than two unpaired electrons had our DFT code's light search for lower electronic states, and its standard one lowered none of 180 such states. In 139 defects, VASP's r²SCAN levels on the same structures differed by 0.02 eV on average (0.8% of the first layer's HSE06 gap). In 73 cases drawn at random, a wider search from another seed found a passivated form over 0.1 eV lower in r²SCAN for 21, by up to 3.44 eV (74% of its binding energy). In 69 cases, VASP's r²SCAN binding energy on the same structures differed by 0.03 eV on average (0.5%).", "notes": ["The lone interstitial: In HSE06's charge +1 it brings the new bond O105–H271.", "In HSE06 the valence band of amorphous Al₂O₃ reaches into the gap of β-Ga₂O₃, to 0.70 eV, so a level or a Fermi level under that lies in that band.", "Bare: None of the other charges that were tried gave HSE06 a deep level in that range. This cell can't show a shallow level.", "With the passivant: Other charges were tried only in r²SCAN, which gave none that HSE06 took up. This cell can't show a shallow level.", "With the passivant: In charge +1 it lies 5.8 Å into the β-Ga₂O₃ from interface 1, β-Ga₂O₃(-201) under amorphous Al₂O₃."], "conventions": "Edges, levels and orbitals count from each functional's own valence edge of β-Ga₂O₃, where that layer comes nearest to the bare defect, though a lone interstitial inside that layer counts from the edge at its own place. A built-in field makes that edge vary with depth, which moves any energy that changes the charge. A binding energy is what it takes to remove the passivant, and a reaction energy is negative where passivation gives energy off. An energy at an edge or at mid-gap has the Fermi level there in β-Ga₂O₃, and each defect in its lowest held charge. Atoms keep their numbers in the clean stack, added ones follow those, and z runs across the layers. Each near atom is at its periodic image nearest the defect, so a bond may cross the cell's edge. An IAO charge is an atom's charge in our DFT code's intrinsic atomic orbitals.", "band_edges_eV": {"HSE06": {"β-Ga₂O₃": {"valence": 0.0, "conduction": 4.19}, "amorphous Al₂O₃": {"valence": 0.7, "conduction": 6.14}}, "HISS": {"β-Ga₂O₃": {"valence": 0.0, "conduction": 5.35}, "amorphous Al₂O₃": {"valence": 0.76, "conduction": 7.27}}, "TASK": {"β-Ga₂O₃": {"valence": 0.0, "conduction": 4.22}, "amorphous Al₂O₃": {"valence": 0.75, "conduction": 6.87}}, "r²SCAN": {"β-Ga₂O₃": {"valence": 0.0, "conduction": 3.02}, "amorphous Al₂O₃": {"valence": 0.69, "conduction": 5.06}}, "G₀W₀ from HSE06, in the bulk crystal, on HSE06's scale, with no like correction to the defect's levels": {"known_error": "G₀W₀'s edges aren't shown to be better than the hybrids'. It has no vertex terms or vibrations, its gap of Si is 1.41 eV, or 26% over the 1.12 measured at room temperature, and a start from r²SCAN made seven crystals' gaps 6 to 15% narrower.", "β-Ga₂O₃": {"valence": -1.09, "conduction": 4.38}}}, "binding_energy_eV": {"against a free H atom": {"at the valence edge": {"HSE06": 5.32, "HISS": 5.97, "r²SCAN": 4.46}, "at mid-gap": {"HSE06": 3.22, "HISS": 3.29, "r²SCAN": 2.95}, "at the conduction edge": {"HSE06": 1.13, "HISS": 0.62, "r²SCAN": 1.44}}, "against interstitial H, as found at one place 4.3 Å into the β-Ga₂O₃": {"at the valence edge, where HSE06 gives that the charge +1": {"HSE06": 0.02, "r²SCAN": 0.01}, "at mid-gap, where HSE06 gives that the charge +1": {"HSE06": 0.02, "r²SCAN": 0.01}, "at the conduction edge, where HSE06 gives that the charge +1": {"HSE06": 0.02, "r²SCAN": 0.01}}}, "reaction_energy_at_mid-gap_eV": {"exchanging atoms with H₂ molecules": {"HSE06": -0.96, "HISS": -1.03, "r²SCAN": -0.62}}, "effect on the gap of β-Ga₂O₃": {"bare, it is neutral across the gap; with the passivant, it has the charge +1 across the gap, as a fixed charge or an ionised donor": ["HSE06", "HISS", "r²SCAN"]}, "lowest_held_charges_as_the_Fermi_level_rises_through_that_gap": {"bare": {"HSE06": ["0"], "HISS": ["0"], "TASK": ["0"], "r²SCAN": ["0"]}, "passivated": {"HSE06": ["+1"], "HISS": ["+1"], "r²SCAN": ["+1"]}}, "charge_transition_levels_eV": {"bare": "No deep level was found.", "passivated": "No deep level was found."}, "agreement_of_the_functionals": {"spread_of_the_binding_energy_at_mid-gap": "0.34 eV, or 11% of HSE06's binding energy", "all_give_the_reaction_with_the_elements_one_sign": true, "all_give_one_effect_on_the_gap": true}, "bare_at_mid-gap_in_HSE06": [{"charge": "0", "net_spin_moment_mu_B": 0, "atoms": [{"atom": "Al271", "bonds_angstrom": {"O89": 1.882, "O80": 1.885, "O72": 1.891, "O61": 1.941, "O69": 2.0, "O64": 2.023}, "iao_charge": 1.25}], "new_bonds_angstrom": {"O61–Al271": 1.94, "O64–Al271": 2.02, "O69–Al271": 2.0, "O72–Al271": 1.89, "O80–Al271": 1.88, "O89–Al271": 1.88}, "largest_move_of_a_host_atom_angstrom": {"within 5 Å": 0.07, "beyond": 0.01}, "included_correction_for_periodic_images_eV": 0.0}], "passivated_in_HSE06": [{"charge": "+1", "net_spin_moment_mu_B": 0, "atoms": [{"atom": "Al271", "bonds_angstrom": {"O80": 1.857, "O72": 1.862, "O61": 1.909, "O89": 1.965, "O69": 2.008, "O64": 2.031}, "iao_charge": 1.25}, {"atom": "H272", "bonds_angstrom": {"O98": 1.034}, "iao_charge": 0.37}], "new_bonds_angstrom": {"O61–Al271": 1.91, "O64–Al271": 2.03, "O69–Al271": 2.01, "O72–Al271": 1.86, "O80–Al271": 1.86, "O89–Al271": 1.97, "O98–H272": 1.03}, "largest_move_of_a_host_atom_angstrom": {"within 5 Å": 0.17, "beyond": 0.06}, "included_correction_for_periodic_images_eV": 0.08, "near_atoms_angstrom": {"O89": [0.82, -0.83, 0.13], "Al271": [-0.16, 0.16, -1.25], "H272": [0.16, -0.16, 1.25], "O69": [-1.85, -0.18, -0.22], "O64": [0.26, 1.87, -0.23], "O98": [-0.29, 0.32, 2.04], "O80": [-0.69, -1.37, -2.15], "O72": [1.38, 0.66, -2.17], "Ga45": [-2.14, -0.05, 1.61], "Ga44": [0.15, 2.15, 1.61], "Ga38": [2.61, -0.47, 0.6], "Ga39": [0.42, -2.63, 0.57], "O61": [-1.28, 1.34, -2.26], "Ga30": [-2.3, -1.98, -1.22], "Ga28": [2.03, 2.25, -1.26], "O114": [0.32, -2.46, 2.43], "Ga35": [-0.92, 3.12, -1.27], "O112": [2.46, -0.36, 2.47], "Ga54": [0.77, -0.75, 3.58]}}], "hydrogen's_vibrations_in_r²SCAN": {"charge": "+1", "stretches_with_only_that_bond's_atoms_moving_per_cm": [{"bond": "O98–H272", "length_angstrom": 1.044, "with_H": {"harmonic": 2278, "anharmonic_fundamental": 1611}, "with_D": {"harmonic": 1658, "anharmonic_fundamental": 1276}}], "harmonic_modes_of_its_H_with_all_other_atoms_held_per_cm": [1320, 1338, 2197], "their_zero_point_energy_eV": {"H": 0.301, "D": 0.213}}, "higher_forms_with_the_passivant": {"charge +1": {"r²SCAN": [{"eV_higher": 0.05, "net_spin_moment_mu_B": 0, "new_bonds_angstrom": {"O61–Al271": 1.88, "O64–Al271": 2.01, "O69–Al271": 1.99, "O72–Al271": 1.86, "O80–Al271": 1.85, "O89–Al271": 2.05, "O89–H272": 1.08, "O98–H272": 1.39}}, {"eV_higher": 0.15, "net_spin_moment_mu_B": 0, "new_bonds_angstrom": {"O61–Al271": 1.93, "O64–Al271": 2.0, "O69–Al271": 1.91, "O72–Al271": 2.08, "O72–H272": 0.97, "O80–Al271": 1.87, "O89–Al271": 1.86}}, {"eV_higher": 0.23, "net_spin_moment_mu_B": 0, "new_bonds_angstrom": {"O61–Al271": 1.91, "O64–Al271": 1.99, "O69–Al271": 1.97, "O72–Al271": 1.91, "O80–Al271": 1.9, "O86–H272": 1.02, "O89–Al271": 1.94}}, {"eV_higher": 0.27, "net_spin_moment_mu_B": 0, "new_bonds_angstrom": {"O61–Al271": 1.87, "O64–Al271": 1.97, "O69–Al271": 1.95, "O72–Al271": 1.89, "O80–Al271": 1.88, "O89–Al271": 2.08, "O89–H272": 1.03}}, {"eV_higher": 0.67, "net_spin_moment_mu_B": 0, "new_bonds_angstrom": {"O61–Al271": 1.93, "O64–Al271": 2.01, "O69–Al271": 2.0, "O72–Al271": 1.9, "O79–H272": 0.98, "O80–Al271": 1.88, "O89–Al271": 1.89}}]}}, "charges_tried_and_not_held_with_the_passivant": {"r²SCAN": {"0": "an electron lay in the stack's own empty states, wholly or in part"}}, "run_times": ["r²SCAN relaxation in our DFT code, 23 runs (270 to 271 atoms): 60 to 564 s each on 16 vCPUs (AMD EPYC, AMD EPYC 9755, AMD EPYC 9R45, Intel Xeon, Intel Xeon 6975P-C).", "search of the defect's forms with the learned potential PET-MAD, 6 runs (270 to 271 atoms): 159 to 409 s each on 16 vCPUs (AMD EPYC, Intel Xeon).", "r²SCAN single point with a search for lower states in our DFT code, 3 runs (270 to 271 atoms): 108 to 288 s each on 16 vCPUs (AMD EPYC, Intel Xeon 6975P-C, Intel Xeon Platinum 8488C).", "r²SCAN rough single points on the proposed forms in our DFT code, 12 runs (270 to 271 atoms): 40 to 859 s each on 16 vCPUs (AMD EPYC, AMD EPYC 9755, Intel Xeon, Intel Xeon 6975P-C, Intel Xeon Platinum 8259CL).", "r²SCAN relaxation in our DFT code, 21 runs (270 to 271 atoms): 10 to 29 s each on one H100.", "relaxations with a learned potential, and not DFT, 9 runs (270 to 271 atoms): 7 to 15 s each on one shared H100.", "r²SCAN single point with a search for lower states in our DFT code, 3 runs (270 to 271 atoms): 11 to 21 s each on one H100.", "HSE06 relaxation in our DFT code, 4 runs (270 to 271 atoms): 278 to 2,872 s each on 16 vCPUs (AMD EPYC, Intel Xeon, Intel Xeon 6975P-C).", "HSE06 single point with a search for lower states in our DFT code, 3 runs (270 to 271 atoms): 558 to 872 s each on 32 vCPUs (AMD EPYC, Intel Xeon).", "HSE06 relaxation in our DFT code, 3 runs (270 to 271 atoms): 17 to 25 s each on one H100.", "HSE06 single point with a search for lower states in our DFT code, 2 runs (270 to 271 atoms): 36 to 38 s each on one H100.", "HISS single point with a search for lower states in our DFT code, 2 runs (270 to 271 atoms): 58 to 63 s each on one H100.", "HISS single point with a search for lower states in our DFT code (270 atoms): 734 s on 32 vCPUs (AMD EPYC).", "TASK single point with a search for lower states in our DFT code (270 atoms): 11 s on one H100.", "TASK single point with a search for lower states in our DFT code (270 atoms): 107 s on 16 vCPUs (AMD EPYC).", "r²SCAN displacements of hydrogen in our DFT code (271 atoms): 785 s on 16 vCPUs (AMD EPYC 9755)."]}